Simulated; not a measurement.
{"formula": "Ba2CuP2", "space_group": "C2/m", "property": "band gap", "method": {"name": "HSE06, without phonons or spin–orbit coupling, but for the values that name the coupling", "program": "dft", "known_error": "In our tests on 80 compounds of Cu or Ag, HSE06 missed the measured gap by 0.35 eV on average, and was usually too narrow."}, "notes": ["The change that spin–orbit coupling makes to the gap is from HSE06 made self-consistent with it.", "Coordinates of k are in the reciprocal axes of the conventional cell."], "caution": "The crystal's structure or ground state is in some doubt; see the notes after the results.", "values": {"band_gap_eV": 0.32, "gap_type": "direct", "valence_top_at": "zone-boundary point k = (1, 0, 0)", "conduction_bottom_at": "zone-boundary point k = (1, 0, 0)", "least_direct_gap_eV": 0.32, "band_gap_with_spin_orbit_eV": 0.32, "least_direct_gap_with_spin_orbit_eV": 0.32}, "structure": {"cell": {"a": 11.561, "b": 4.235, "c": 10.975, "beta": 107.37}, "sites": [["Ba", "4i", 0.0891, 0, 0.4069], ["Ba", "4i", 0.2991, 0, 0.8548], ["Cu", "4i", 0.4296, 0, 0.1702], ["P", "4i", 0.0374, 0, 0.9141], ["P", "4i", 0.3567, 0, 0.347]], "relaxed_in": "r²SCAN+rVV10", "starting_structure": "a calculated one from the Alexandria database"}, "ground_state": {"method": "r²SCAN+rVV10", "program": "dft", "energy_above_hull_meV_per_atom": 27, "band_gap_eV": 0.0, "magnetic_order": "none"}, "notes_on_the_results": {"notes": ["The remaining notes are on the crystal's structure and ground state.", "The ground state's bands, in r²SCAN+rVV10, touch or overlap only slightly, and that functional can close a real gap."]}, "run_times": {"this_property": ["HSE06 single point with band energies, 10 runs (10 atoms): from 15 s (25 k-points, bands at 7 k-points) to 35 s (80 k-points, bands at 6 k-points) on 16 vCPUs (AMD EPYC), summing to 3.9 min.", "r²SCAN+SOC single point with band energies (10 atoms, 120 k-points, with a search for the band edges over many further k-points): 35 s on 16 vCPUs (AMD EPYC).", "HSE06+SOC single point with band energies, 3 runs (10 atoms, 36 k-points): from 1.8 min to 2.7 min (both of those: bands at 5 k-points) on 16 vCPUs (AMD EPYC), summing to 6.5 min.", "r²SCAN single point (10 atoms, 36 k-points): 9 s on 4 vCPUs (AMD EPYC).", "r²SCAN single point (10 atoms, 384 k-points): 17 s on 16 vCPUs (AMD EPYC).", "r²SCAN single point with band energies, 2 runs (10 atoms, 180 k-points): 9 s (bands at 30 k-points) and 16 s (bands at 282 k-points) on 16 vCPUs (AMD EPYC).", "r²SCAN single point with band energies, 2 runs (10 atoms, 180 k-points): 16 s (bands at 6 k-points) and 20 s (bands at 9 k-points) on 4 vCPUs (AMD EPYC).", "Together these used 3.2 vCPU-hours."]}}